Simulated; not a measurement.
{"formula": "AuAl2", "space_group": "Fm-3m", "property": "dilute substitutional solute", "of": {"solute": "Mn"}, "method": {"name": "r²SCAN supercell, relaxed in a fixed cell and corrected for its strain", "program": "dft", "known_error": "In pure non-magnetic metals, plain r²SCAN missed 22 measured heats of solution by 0.13 eV on average and up to 0.5, 32 changes of volume by 0.6 Å³ and up to 3.8, with transition metals' the worst, and 18 bindings with a vacancy by 0.07 eV and up to 0.2, and all three heats at saturation were 0.3 to 0.7 eV too high; no compound was checked."}, "notes": ["One atom of Mn took the place of one of Al or Au in a supercell of 48 atoms that repeats every 10.4 Å, and the atoms were relaxed in the fixed cell. Each of two unlike sites was calculated.", "No site between the atoms was calculated. Each relaxation kept its starting symmetry, so a lower form with less would have been missed. Zero-point motion and the entropy of vibrations are left out.", "The values leave out spin–orbit coupling."], "structure": {"cell": {"a": 6.01}, "sites": [["Au", "4a", 0, 0, 0], ["Al", "8c", 0.25, 0.25, 0.25]], "relaxed_in": "r²SCAN", "starting_structure": "a measured one from the Crystallography Open Database"}, "values": {"replaces": "Al", "heat_of_solution_from_its_element_eV": -0.02, "chemical_potential_of_the_replaced_atom_for_that_heat_from_its_element_eV": -0.63, "heat_of_solution_at_saturation_eV": 0.41, "change_of_volume_Å3_per_solute_atom": 2.2, "solute_moment_μB": 4.1}, "ground_state": {"method": "r²SCAN", "program": "dft", "energy_above_hull_meV_per_atom": 0, "magnetic_order": "none"}, "notes_on_the_results": {"notes": ["Its heat of solution on Al is −0.02 eV, counted from antiferromagnetic δ-Mn (space group Im-3m, lower in r²SCAN than its usual form). That is for the growth of the host that favours the solute most, with a chemical potential, counted from the element at 0 K, of −0.63 eV for Al, in equilibrium with solid Au₇Al₄ from our own calculations. It would be 0.60 eV on Au, in the growth that favours each. At saturation the heat on Al is 0.41 eV, with chemical potentials, counted from the elements at 0 K, of −0.34 eV for Mn and −0.55 eV for Al, in equilibrium with solid Mn₂Au from the Materials Project. The higher that is, the less dissolves.", "Relaxing moves the nearest atoms: 4 Au by 0.06 Å outwards on average; 6 Al by 0.03 Å inwards on average. By the cell's stress and the host's bulk modulus, each atom of Mn would swell the crystal by 2.2 Å³, or 12% of a mean atom's volume. The Mn has a moment of 4.10 μB. A real solute's may fluctuate or be screened, which this calculation can't show, and its size and heat depend on it."]}, "run_times": {"this_property": ["Choice of a supercell: 4 s on 16 vCPUs (Intel Xeon).", "r²SCAN single point, 3 runs (3 atoms, 3,456 k-points): 5 to 6 s each on 4 vCPUs (AMD EPYC), summing to 17 s.", "r²SCAN single point, 4 runs (48 atoms, spin-polarised): from 12 s (3×3×3 k-mesh) to 63 s (6×6×6 k-mesh) on 16 vCPUs (AMD EPYC), summing to 2.1 min.", "r²SCAN relaxation in a fixed cell, 6 runs (48 atoms, 3×3×3 k-mesh): from 10 s (3 steps) to 35 s (spin-polarised, 4 steps) on 16 vCPUs (AMD EPYC), summing to 2.0 min.", "Together these used 68 vCPU-minutes.", "Its runs, timed or not, include those on the perfect crystal, but not any shared ones behind its elements' energies and its competing phases."]}}